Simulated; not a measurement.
{"series": "Cr adatoms on faces of Ir", "what_changes": "the face", "about": "These values are gathered from the members' own records, and the series may have further members that aren't given here. A pair of members is compared in the methods that have both. The methods disagree on it if two put it in opposite orders, each by more than any stated margin, and it's otherwise too close to tell if one is within that margin. Signs are counted likewise. A percentage is null where the mean size is within the margin. Agreement between methods doesn't show that they're right.", "quantities": [{"quantity": "barrier for hopping, in the easiest direction, in eV", "methods_and_checks": ["Plane-wave PAW in the DFT code. Sites and paths were searched on a learned potential that was corrected to each member's first method, and were converged in every semilocal one, while any hybrid's values are single points. A barrier for hopping is the highest saddle on the lowest route that was found from the adatom's lowest site to a copy of it, less that site's energy. On flat faces, mostly of metals, r²SCAN+rVV10's barriers have a median error of 26% against 87 measurements, which misses our mark of 20%."], "members": [{"member": "Ir(100)", "note": "Its own record lists a doubt.", "r²SCAN+rVV10": 0.774, "PBEsol": 0.886, "RPBE": 0.745}, {"member": "Ir(110)", "note": "Its own record lists a doubt.", "PBEsol": 0.422, "r²SCAN+rVV10": 0.39, "RPBE": 0.37}, {"member": "Ir(111)", "r²SCAN+rVV10": 0.17, "PBEsol": 0.252, "RPBE": 0.185}], "agreement": {"margin": 0.02, "all methods": {"on_each_member's_sign": {"agree": 3, "disagree": 0}, "on_each_pair's_order": {"agree": 3, "disagree": 0}}, "PBEsol against r²SCAN+rVV10": {"on_each_member's_sign": {"agree": 3, "disagree": 0}, "on_each_pair's_order": {"agree": 3, "disagree": 0}, "mean_difference": 0.0753, "mean_absolute_difference_as_percent_of_the_mean_size": 16.9, "mean_absolute_difference_in_changes_between_members_as_percent_of_their_mean_size": 13.2}, "RPBE against r²SCAN+rVV10": {"on_each_member's_sign": {"agree": 3, "disagree": 0}, "on_each_pair's_order": {"agree": 3, "disagree": 0}, "mean_difference": -0.0113, "mean_absolute_difference_as_percent_of_the_mean_size": 4.8, "mean_absolute_difference_in_changes_between_members_as_percent_of_their_mean_size": 7.3}}}, {"quantity": "adsorption energy, in eV", "methods_and_checks": ["Plane-wave PAW in the DFT code. Sites and paths were searched on a learned potential that was corrected to each member's first method, and were converged in every semilocal one, while any hybrid's values are single points. An adsorption energy is from the clean slab and the free atom, and is negative where the atom binds. Against 26 measured adsorption energies of metal atoms, nearly all on metals, r²SCAN+rVV10's median error is 26% (0.53 eV; always guessing the measured median gives 15%), and it binds too strongly in 21. That misses our mark of 10%."], "members": [{"member": "Ir(100)", "note": "Its own record lists a doubt.", "r²SCAN+rVV10": -4.311, "PBEsol": -4.667, "RPBE": -3.744}, {"member": "Ir(110)", "note": "Its own record lists a doubt.", "PBEsol": -4.685, "r²SCAN+rVV10": -4.273, "RPBE": -3.702}, {"member": "Ir(111)", "r²SCAN+rVV10": -3.503, "PBEsol": -3.849, "RPBE": -3.019}], "agreement": {"margin": 0.02, "all methods": {"on_each_member's_sign": {"agree": 3, "disagree": 0}, "on_each_pair's_order": {"agree": 2, "disagree": 0, "too_close_to_tell": 1}}, "PBEsol against r²SCAN+rVV10": {"on_each_member's_sign": {"agree": 3, "disagree": 0}, "on_each_pair's_order": {"agree": 2, "disagree": 0, "too_close_to_tell": 1}, "mean_difference": -0.371, "mean_absolute_difference_as_percent_of_the_mean_size": 9.2, "mean_absolute_difference_in_changes_between_members_as_percent_of_their_mean_size": 8.2}, "RPBE against r²SCAN+rVV10": {"on_each_member's_sign": {"agree": 3, "disagree": 0}, "on_each_pair's_order": {"agree": 3, "disagree": 0}, "mean_difference": 0.541, "mean_absolute_difference_as_percent_of_the_mean_size": 13.4, "mean_absolute_difference_in_changes_between_members_as_percent_of_their_mean_size": 10.8}}}]}